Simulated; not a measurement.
{"formula": "C6H12MnN8O2", "space_group": "C2/c", "property": "altermagnetism and spin splitting", "method": {"name": "r²SCAN+rVV10", "program": "dft", "known_error": "Its classing of a given order agreed with a second analysis for all 137 antiferromagnets in our tests, and r²SCAN overstated the largest splitting by 40% in the one metal that we set against photoemission (Yang et al., arXiv:2405.12575)."}, "notes": ["These values belong to the calculated collinear order, which may well not be the real one, and another order would have others.", "In the calculated order, spins are opposed in all of the Mn–Mn pairs at 5.23 Å and in none at 7.16 Å. The real crystal's pattern can be another.", "A mean splitting is over a k-mesh with points where symmetry allows no splitting, which in our tests made it typically 5% too low, and can hide most of a small one.", "The remaining notes are on the crystal's structure and ground state.", "r²SCAN makes azides too stable beside N₂. So an azide can seem stable though the real one would release energy by giving off N₂.", "Without a U, the gap in r²SCAN+rVV10 of a compound with moments on an open d shell can be several times too narrow.", "r²SCAN+rVV10 can choose the wrong magnetic order, or give one to a crystal that really has none."], "values": {"is_altermagnet": true, "largest_spin_moment_within_a_sphere_μB": 4.09, "wave_type": "d", "mean_splitting_in_the_top_1_eV_of_filled_states_eV": 0.012, "mean_splitting_in_the_bottom_1_eV_of_empty_states_eV": 0.001, "largest_splitting_in_those_filled_states_eV": 0.055, "is_clearly_below_other_sorts_of_order": false, "best_other_order_less_best_altermagnet_meV_per_magnetic_atom": null}, "structure": {"cell": {"a": 20.08, "b": 7.635, "c": 7.156, "beta": 92.66}, "sites": [["Mn", "4c", 0.25, 0.25, 0], ["C", "8f", 0.0315, 0.1973, 0.7932], ["C", "8f", 0.0325, 0.1036, 0.2922], ["C", "8f", 0.0693, 0.2695, 0.3323], ["O", "8f", 0.1757, 0.064, 0.0626], ["N", "8f", 0.0629, 0.0472, 0.835], ["N", "8f", 0.1824, 0.4668, 0.0641], ["N", "8f", 0.1964, 0.4001, 0.6365], ["N", "8f", 0.2093, 0.265, 0.7097], ["H", "8f", 0.0387, 0.364, 0.4045], ["H", "8f", 0.0582, 0.3175, 0.8293], ["H", "8f", 0.0846, 0.3307, 0.2026], ["H", "8f", 0.1147, 0.2439, 0.4165], ["H", "8f", 0.1368, 0.0513, 0.9727], ["H", "8f", 0.1875, 0.0532, 0.6102]], "relaxed_in": "r²SCAN+rVV10", "starting_structure": "a measured one from the Crystallography Open Database"}, "ground_state": {"method": "r²SCAN+rVV10", "program": "dft", "energy_above_hull_meV_per_atom": 247, "magnetic_order": "antiferromagnetic"}, "notes_on_the_results": {"notes": ["It is an altermagnet, of d-wave type. No translation or inversion takes one spin's atoms to the other's, but a twofold rotation does. So the two spins' bands are split, with a sign that changes across two surfaces through Γ. Of the orders that were searched, the best that isn't an altermagnet came out no higher than it. That compares the best order of each sort on the structure and k-points of the search's rougher runs, and so leaves out what each gains by relaxing. The two oppose about the same shares of the near pairs of spins, so a list of orders by those shares may show them as one. An order that alternates from cell to cell is no altermagnet. For each of the 5 distinct ways to double the cell, the one that is most like this order was also run, with no atom moved from this order's own relaxed structure. The lowest of those, which alternates across the (100) planes, lies within 0.5 meV per Mn of it, which is too close to rank.", "The splittings leave out spin–orbit coupling, and are between each band and the same band of the other spin at its k-point. The largest splitting found in the top 1 eV of the filled states is 0.055 eV, between −0.15 and −0.09 eV from the valence top, at a point near k = (0, 0.2, 0.2). Bands are paired in order of energy, which understates a splitting where they cross. Here k is in the reciprocal axes of the conventional cell.", "The remaining notes are on the crystal's structure and ground state.", "Its volume ends 7% smaller than in the measured structure from which it began. The calculation leaves out thermal and zero-point expansion."]}, "run_times": {"this_property": ["r²SCAN+rVV10 single point, 6 runs (spin-polarised): from 35 s to 76 s (both of those: 116 atoms, 24 k-points) on 16 vCPUs (AMD EPYC), summing to 5.3 min."]}}